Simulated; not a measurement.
{"material": "amorphous Zn₆₂In₂₄Ga₁₄ oxide", "nominal_atomic_percent": {"Ga": 6.39, "In": 10.96, "O": 54.34, "Zn": 28.31}, "how_its_cells_were_made": "The learned potential PET-MAD-S 1.6 cooled 6 melts of about 102 atoms (starting temperature 2700 to 3800 K) at 59 to 83 K/ps, with its pressure corrected to DFT's, to 45% of their starting temperature, and then to 300 K in a few ps. VASP, in r²SCAN+rVV10 without spin, then relaxed each glass's atoms and volume at 0 K. Springs kept the hot anions from pairing. So fast a quench leaves more disorder than a real glass has, and the composition may really crystallise or unmix.", "cell": "Number 4 of 6. One cell's values scatter about the glass's.", "atoms_in_the_cell": {"Ga": 6, "In": 10, "O": 52, "Zn": 28}, "structure": {"method": "A learned potential's quench, last relaxed in r²SCAN+rVV10 by our DFT code.", "cubic_cell_side_angstrom": 10.64, "positions_angstrom": {"Ga": [[9.72, 4.73, 3.66], [7.56, 2.8, 9.66], [8.23, 9.4, 5.81], [3.73, 2.23, 3.89], [1.34, 6.63, 4.59], [5.42, 1.42, 1.07]], "In": [[6.35, 8.52, 0.3], [2.65, 1.79, 9.61], [5.68, 8.07, 5.42], [8.4, 2.31, 2.0], [3.14, 9.57, 4.09], [1.03, 1.43, 2.19], [7.87, 5.49, 0.22], [8.64, 8.11, 8.88], [4.56, 6.77, 2.26], [2.0, 4.58, 1.74]], "O": [[9.73, 2.91, 3.46], [7.49, 8.59, 4.29], [0.81, 4.74, 8.45], [7.24, 9.7, 9.42], [8.06, 9.33, 1.46], [4.26, 7.97, 0.49], [4.07, 5.6, 8.84], [7.67, 0.92, 3.64], [2.7, 10.4, 9.89], [1.69, 6.31, 0.41], [7.95, 1.68, 8.25], [1.52, 2.88, 0.5], [4.42, 2.35, 10.54], [10.21, 2.64, 6.3], [10.59, 5.11, 2.12], [9.95, 9.75, 9.2], [2.55, 6.12, 3.29], [2.86, 2.91, 7.79], [4.14, 4.91, 1.3], [3.93, 3.41, 5.27], [6.23, 6.29, 6.35], [2.2, 2.87, 3.14], [8.81, 7.96, 6.81], [5.28, 5.48, 3.81], [6.57, 10.1, 6.24], [9.85, 0.83, 1.32], [6.73, 6.86, 1.62], [0.03, 5.49, 5.09], [9.54, 6.82, 10.33], [6.55, 2.89, 5.84], [7.42, 4.14, 1.81], [4.77, 8.42, 3.54], [2.51, 10.5, 2.34], [1.74, 7.81, 8.62], [0.55, 1.67, 8.86], [6.47, 4.26, 9.47], [4.17, 0.67, 4.83], [0.16, 0.23, 3.81], [9.47, 0.01, 6.19], [9.02, 3.66, 10.38], [8.15, 5.58, 4.22], [5.2, 2.26, 2.73], [8.59, 4.84, 7.31], [4.84, 1.09, 7.91], [1.75, 0.05, 6.92], [6.95, 6.97, 9.48], [5.39, 10.26, 1.4], [1.56, 8.41, 5.02], [3.96, 8.85, 6.23], [7.18, 1.57, 0.39], [2.52, 6.03, 6.12], [10.03, 7.85, 2.88]], "Zn": [[0.58, 10.02, 5.52], [10.47, 4.56, 6.81], [0.55, 6.37, 9.39], [1.26, 2.01, 7.03], [0.13, 3.35, 9.78], [9.69, 0.73, 8.06], [6.0, 5.83, 8.22], [8.68, 10.54, 0.01], [6.52, 4.67, 5.03], [2.64, 4.84, 7.71], [6.5, 0.22, 8.1], [3.47, 9.75, 0.86], [1.23, 9.73, 8.9], [9.55, 1.49, 4.76], [0.1, 6.93, 1.4], [2.51, 7.83, 6.9], [3.64, 5.2, 4.78], [8.22, 3.03, 6.82], [6.82, 9.96, 2.85], [9.76, 9.73, 2.55], [4.63, 4.24, 10.19], [3.7, 0.01, 6.88], [8.36, 6.27, 6.07], [6.25, 1.12, 4.98], [5.63, 4.14, 2.39], [4.66, 2.65, 6.85], [8.14, 7.22, 2.97], [3.14, 7.0, 9.9]]}}, "density": {"method": "The volume that VASP's r²SCAN+rVV10 gave after the learned potential's quench.", "known_error": "It was 4% from the measured density (root mean square) in 45 oxide glasses and dense films.", "g_per_cm3": 5.83}, "thermal_conductivity": {"method": "Calculated by the harmonic theory of Allen and Feldman, in r²SCAN+rVV10 without spin, by our plane-wave PAW DFT code. That relaxed the cell's atoms again at its volume, to 0.003 eV/Å, and found its force constants by perturbation theory, at 500 eV and Γ. They were interpolated to 4×4×4 wavevectors, with the long-ranged forces of the Born charges. A mode's diffusivity sums its couplings to the others by the heat flux, and we gave that sum's delta function a Gaussian's standard deviation of 0.97 meV, which is four spacings of the lower half of the modes. The modes have Bose–Einstein statistics, and the structure is frozen at every temperature. Anharmonicity, the long free paths of sound waves, any electrons' heat and a film's interfaces are left out.", "known_error": "It usually reads low, and it failed its check on films. For about 55 bulk oxide glasses at room temperature, it gave a median 0.8 of the measured value, and 0.65 to 1.1 for eight in ten. About a quarter of those were measured as diffusivities, which we multiplied by our own heat capacities. For 19 oxide and nitride films the median was 0.8 too, but that range was 0.5 to 1.6, and it predicted the changes between one laboratory's films no better than assuming none. In–Zn and In–Ga–Zn oxides read 0.45 to 0.75, and no oxide of Hf or Zr could be checked. Other temperatures are nearly unchecked, and the cold values can be much lower still, as Si₃N₄'s was at 100 K.", "at_300_k_w_per_m_k": 0.736, "along_x_y_and_z_at_300_k_w_per_m_k": [0.706, 0.779, 0.723], "by_temperature_w_per_m_k": {"100 K": 0.448, "150 K": 0.568, "200 K": 0.647, "250 K": 0.7, "300 K": 0.736, "400 K": 0.778, "500 K": 0.801, "600 K": 0.814}}, "dielectric_response": {"method": "Perturbation theory in r²SCAN+rVV10 by our DFT code, on a shifted 2×2×2 mesh, with the ions' part from the harmonic modes at Γ. One soft mode can dominate that part in a cell.", "known_error": "These weren't themselves checked against measurements. In 356 oxide cells both constants were a median 2% above those of a method in VASP, whose static constant erred by about 25% against measured oxides. That one was 1.6 to 1.8 times too high for five of nine films with much La or Zr, and only 0.4 to 0.6 of the four highest measured constants, those of Nb₂O₅, SrTa₂O₆, LaLuO₃ and a bismuth borate.", "electronic_dielectric_constant": 4.29, "static_dielectric_constant": 14.7, "mean_born_charges_e": {"Ga": 2.81, "In": 3.2, "O": -2.07, "Zn": 2.09}}, "run_times": ["r²SCAN+rVV10 relaxation, perturbation theory with a field and Allen–Feldman sums in our DFT code (96 atoms): 620 s on 16 vCPUs (AMD EPYC)."]}